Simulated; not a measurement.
{"film": "amorphous Ta₂O₅", "guest": "Pd", "method": "Plane-wave PAW DFT in our DFT code, at Γ, in fixed periodic cells with one added atom of the guest. Many starts were proposed by a learned potential, and r²SCAN found every structure here, with a cutoff of 330 eV, coarse grids and a held total spin. Energies are single points at those structures, with a free spin and the program's search for lower electronic states, in r²SCAN, r²SCAN+rVV10 and PBEsol at 570 eV, and in HSE06 and DD-PBE0 at 510 eV. (The cutoffs are smooth, and the program's warnings quote their upper ends, 10% higher.) Another method may prefer another site, spin or path than r²SCAN's. DD-PBE0 is PBE0 with 1/ε∞ of exact exchange, here 0.23. A full shell with a wide gap was tested for a magnetic state only in r²SCAN. There is no spin–orbit coupling, and no thermal or zero-point term. A cell's highest filled and lowest empty Kohn–Sham levels are given where they lie at the guest, shifted for its images, which can put them outside the gap.", "cells": "The film is modelled by 6 periodic cells, with no surface, which were chosen from 8 for a low energy and a wide gap. First the learned potential PET-MAD-S 1.6 quenched them from the melt at a median rate of about 70 K/ps, with springs to keep hot anions from pairing. r²SCAN, in an earlier build of our DFT code, then aged each by keeping whichever of over 100 local disturbances lowered it, and r²SCAN+rVV10 relaxed it to zero stress. This record uses 3 of them.", "check_against_measurements": "We found no measured energy of solution or charge level to check these against. Ten ions' bonds in silica, two silicate glasses and As₂Se₃ were a mean of 3.7% from those in X-ray absorption, and mostly too long, which missed our mark of 3%. The measured ions have compensating charges nearby, which these lack, and six are in a glass of another composition.", "known_errors": "Cells scatter by a median 0.14 eV, and in 10 trials another seed's first search moved the stablest energy by a mean of 0.15 eV (each about 6% of a typical one), and at worst by 0.65 eV. In cells four times as large, 9 energies at charge +1 moved by a mean of 0.02 eV (about 1%), 16 at +2 by 0.10 eV (2%), and 10 at higher charges by 0.25 eV (5%), and at worst by 0.53 eV. About a tenth of charged sites have a potential that is centred away from the guest, and can be further off. VASP's r²SCAN, at the same structures, differed from 21 energies of solution by a mean of 0.04 eV (1.5%). A search twice as hard found a site over 0.1 eV lower for 16 of 81 charges, and ended that much higher for 3. Real films have rarer and deeper sites, and other defects, than a few small cells do, and their density may differ.", "film_alone": {"atoms_in_a_cell": {"O": 75, "Ta": 30}, "density_g_per_cm3": 7.82, "r²SCAN_permittivity_at_Γ_as_a_median_of_three_cells": {"static": 22.33, "optical": 4.35}, "gap_at_Γ_eV": {"r²SCAN": 3.74, "r²SCAN+rVV10": 3.73, "PBEsol": 3.27, "HSE06": 4.81, "DD-PBE0": 5.39}}, "definitions": "An energy of solution is that of moving one atom from its own crystal (fcc Pd, relaxed in each semilocal method on a dense mesh), or from the vacuum, to the lowest site found in a cell. Any electrons go to or from the middle of that method's gap. A real contact sets another Fermi level, and each eV higher adds the charge × 1 eV, so a negative energy needn't mean that the metal dissolves. A charge is the whole cell's, and needn't be the guest's oxidation state. Its images are corrected by Kumagai and Oba's scheme. Charges from −1 to +2 were tried. A learned potential relaxed over 100 starts in a cell, in its voids and its bonds, and at each charge r²SCAN relaxed the lowest few and some others. In cell 1 r²SCAN also started from low sites found there for Co, Sn and Mo. In cell 2 r²SCAN also started from low sites found there for Ge, Rh and Ni. In cell 3 r²SCAN also started from low sites found there for W, Mg and Ir. The guest replaces no atom, so a slow reaction with the film could end lower. A charge has values only if r²SCAN leaves no loose electron, hole or spin in the film in at least half of the cells, though the film's own bonds may take up or give a pair of electrons. A level under 0 or over the gap lies in a band. Two of the film's atoms count as bonded up to 0.33 Å over their covalent radii's sum, unless both are Si, Ge, B or P and they share two or more N, O or C neighbours. A bond is listed as broken or made only if their distance also changes by over 0.5 Å, and a metal's contacts with metals, Si or Ge aren't listed.", "stablest_charge_at_mid-gap": {"r²SCAN": "+2", "r²SCAN+rVV10": "+2", "PBEsol": "+2", "HSE06": "+2", "DD-PBE0": "+2"}, "its_mean_energy_of_solution_eV": {"from_its_crystal": {"r²SCAN": 1.05, "r²SCAN+rVV10": 0.94, "PBEsol": 1.14}, "from_the_free_atom": {"r²SCAN": -3.04, "r²SCAN+rVV10": -3.5, "PBEsol": -3.3, "HSE06": -2.53, "DD-PBE0": -2.52}}, "references'_moments_μB": {"an_atom_of_its_crystal": {"r²SCAN": 0.4, "r²SCAN+rVV10": 0.4, "PBEsol": 0.2}}, "mean_charge_levels_over_the_valence_edge_eV": {"r²SCAN": {"+2/+1": 1.89, "+1/0": 2.39, "0/−1": 3.62}, "r²SCAN+rVV10": {"+2/+1": 1.88, "+1/0": 2.37, "0/−1": 3.6}, "PBEsol": {"+2/0": 1.87, "0/−1": 3.28}, "HSE06": {"+2/+1": 2.6, "+1/0": 3.29, "0/−1": 4.46}, "DD-PBE0": {"+2/+1": 2.87, "+1/0": 3.55, "0/−1": 4.73}}, "methods_agree_on": {"the_stablest_charge": true, "the_sign_from_its_crystal": true, "the_sign_from_the_free_atom": true}, "by_charge": {"−1": {"mean_from_its_crystal_eV": {"r²SCAN": 3.33, "r²SCAN+rVV10": 3.19, "PBEsol": 3.26}, "mean_from_the_free_atom_eV": {"r²SCAN": -0.76, "r²SCAN+rVV10": -1.25, "PBEsol": -1.18, "HSE06": 0.6, "DD-PBE0": 0.54}, "r²SCAN_lowest_sites": {"cell 1": {"from_its_crystal_eV": 3.27, "charge_correction_in_that_eV": 0.07, "film's_bonds_changed": "none", "neighbours_Å": "O 2.03, O 2.10, O 2.40", "guest's_Bader_charge_e": 0.21, "cell's_moment_μB": 1.0, "atoms_within_3.6_Å_of_the_guest_xyz": "O 1.58 -1.27 -0.05; O -1.45 1.44 0.50; O -2.08 -1.15 0.27; Ta 2.23 -0.05 1.29; O -0.54 -0.26 -2.67; O 1.06 1.04 2.52; Ta -0.61 2.17 1.99; Ta 0.86 0.89 -2.98; Ta -3.24 0.37 0.07; O 0.09 2.41 -2.24; O 3.11 1.35 0.45; O -0.30 -3.44 -0.08; O 2.63 1.10 -2.10; O 0.68 3.28 1.30"}, "cell 2": {"from_its_crystal_eV": 3.44, "charge_correction_in_that_eV": 0.1, "film's_bonds_changed": "none", "neighbours_Å": "O 2.38, O 2.41, Ta 2.70, Ta 2.73", "guest's_Bader_charge_e": -0.05, "cell's_moment_μB": 1.0, "guest's_Hirshfeld_moment_μB": 0.3, "highest_filled_level": {"over_the_film's_valence_edge_eV": 2.92, "share_on_the_guest": 0.31}, "lowest_empty_level": {"over_the_film's_valence_edge_eV": 3.5, "share_on_the_guest": 0.29}, "atoms_within_3.6_Å_of_the_guest_xyz": "O 0.88 -1.28 1.80; O -0.53 -2.20 -0.84; O -1.20 2.37 -0.01; Ta 0.88 2.55 0.10; Ta 2.54 -0.21 1.00; O 0.87 -0.37 -2.68; Ta 1.11 -1.98 -1.75; O 1.83 1.84 -1.43; O -1.76 0.78 2.26; O 2.15 1.58 1.32; O 2.53 -1.73 -0.35; O -1.25 1.52 -2.47; O -1.73 -1.10 -2.84; O 0.21 2.99 1.95"}, "cell 3": {"from_its_crystal_eV": 3.29, "charge_correction_in_that_eV": 0.07, "film's_bonds_changed": "none", "neighbours_Å": "O 2.23, O 2.42, O 2.54, O 2.58, Ta 2.78, Ta 2.80, Ta 2.82", "guest's_Bader_charge_e": -0.2, "cell's_moment_μB": 1.0, "guest's_Hirshfeld_moment_μB": 0.19, "highest_filled_level": {"over_the_film's_valence_edge_eV": 2.48, "share_on_the_guest": 0.26}, "lowest_empty_level": {"over_the_film's_valence_edge_eV": 3.08, "share_on_the_guest": 0.24}, "atoms_within_3.6_Å_of_the_guest_xyz": "O -0.80 1.45 1.50; O -0.19 -0.13 -2.41; O 2.14 -1.12 -0.80; O 0.89 2.40 -0.33; Ta 0.54 -2.05 -1.79; Ta -0.75 -0.03 2.67; Ta 1.88 -1.70 1.19; Ta -2.44 -1.42 -0.13; O -2.20 -0.98 1.66; O -1.37 -2.15 -1.53; O -2.74 0.28 -1.31; O 0.31 -1.71 2.53; Ta -1.39 1.25 -2.62; O 0.89 -3.11 -0.09; Ta -0.58 3.25 0.60; O -1.71 2.67 -1.14; O 2.56 -0.32 2.25"}}}, "0": {"mean_from_its_crystal_eV": {"r²SCAN": 1.58, "r²SCAN+rVV10": 1.46, "PBEsol": 1.62}, "mean_from_the_free_atom_eV": {"r²SCAN": -2.51, "r²SCAN+rVV10": -2.98, "PBEsol": -2.82, "HSE06": -1.45, "DD-PBE0": -1.49}, "r²SCAN_lowest_sites": {"cell 1": {"from_its_crystal_eV": 1.55, "film's_bonds_changed": "none", "neighbours_Å": "O 2.02, O 2.09, O 2.40", "guest's_Bader_charge_e": 0.22, "cell's_moment_μB": 0, "highest_filled_level": {"over_the_film's_valence_edge_eV": 1.64, "share_on_the_guest": 0.66}}, "cell 2": {"from_its_crystal_eV": 1.61, "film's_bonds_changed": "none", "neighbours_Å": "O 2.08, O 2.11, O 2.48", "guest's_Bader_charge_e": 0.24, "cell's_moment_μB": 0, "highest_filled_level": {"over_the_film's_valence_edge_eV": 1.48, "share_on_the_guest": 0.65}, "atoms_within_3.6_Å_of_the_guest_xyz": "O -1.40 0.47 -1.46; O 1.66 0.57 1.17; O 0.74 -2.36 -0.22; Ta -2.20 1.46 -0.04; Ta 2.02 1.84 -0.47; O 0.83 1.74 -2.03; O -0.34 -0.95 2.80; O -1.50 2.07 1.75; O -3.14 0.03 0.57; O 2.98 0.23 -1.21; Ta 1.41 -0.03 2.91; O 0.97 3.02 0.65; Ta -0.19 0.70 -3.19; O -1.73 -2.89 0.87; O 0.95 -0.71 -3.34; O -2.00 -2.25 -1.89"}, "cell 3": {"from_its_crystal_eV": 1.6, "film's_bonds_changed": "none", "neighbours_Å": "O 2.10, O 2.16, O 2.41, Ta 2.63", "guest's_Bader_charge_e": 0.25, "cell's_moment_μB": 0, "highest_filled_level": {"over_the_film's_valence_edge_eV": 1.62, "share_on_the_guest": 0.7}}}}, "+1": {"mean_from_its_crystal_eV": {"r²SCAN": 1.07, "r²SCAN+rVV10": 0.95, "PBEsol": 1.56}, "mean_from_the_free_atom_eV": {"r²SCAN": -3.03, "r²SCAN+rVV10": -3.49, "PBEsol": -2.88, "HSE06": -2.34, "DD-PBE0": -2.35}, "r²SCAN_lowest_sites": {"cell 1": {"from_its_crystal_eV": 0.98, "charge_correction_in_that_eV": 0.05, "film's_bonds_changed": "none", "neighbours_Å": "O 2.21, O 2.21, O 2.31, O 2.42", "guest's_Bader_charge_e": 0.68, "cell's_moment_μB": 1.0, "guest's_Hirshfeld_moment_μB": 0.78, "highest_filled_level": {"over_the_film's_valence_edge_eV": 1.44, "share_on_the_guest": 0.87}, "lowest_empty_level": {"over_the_film's_valence_edge_eV": 3.19, "share_on_the_guest": 0.64}, "atoms_within_3.6_Å_of_the_guest_xyz": "O -1.06 1.41 -1.33; O -1.20 0.49 1.79; O 1.78 -0.58 -1.35; O 0.34 -1.73 1.66; O 2.52 0.56 1.07; Ta -1.28 -1.29 2.61; Ta -0.05 3.06 -0.87; O 1.74 2.62 -0.73; O -1.19 2.98 0.79; O -3.34 0.84 0.29; O -0.14 -1.88 -2.97; O -2.57 -0.57 -2.34; O -1.54 -3.07 -0.92; Ta -3.03 1.14 -1.52; Ta 3.57 -0.39 -0.22"}, "cell 2": {"from_its_crystal_eV": 0.98, "charge_correction_in_that_eV": 0.03, "film's_bonds_changed": "none", "neighbours_Å": "O 2.17, O 2.19, O 2.26, O 2.41", "guest's_Bader_charge_e": 0.69, "cell's_moment_μB": 1.0, "guest's_Hirshfeld_moment_μB": 0.78, "highest_filled_level": {"over_the_film's_valence_edge_eV": 1.34, "share_on_the_guest": 0.85}, "lowest_empty_level": {"over_the_film's_valence_edge_eV": 3.1, "share_on_the_guest": 0.59}, "atoms_within_3.6_Å_of_the_guest_xyz": "O 0.69 -1.35 -1.56; O -0.56 1.54 1.46; O 1.99 -0.49 0.96; O -2.00 -0.57 -1.21; O -0.49 -2.44 1.57; Ta 1.53 -2.13 1.68; O 0.01 3.14 -0.80; Ta -1.07 -1.91 -2.45; O 2.84 2.02 0.34; O 0.60 -1.10 3.30"}, "cell 3": {"charge_correction_in_that_eV": 0.05, "film's_bonds_changed": "none", "neighbours_Å": "O 2.15, O 2.33, O 2.34, O 2.37", "guest's_Bader_charge_e": 0.67, "cell's_moment_μB": 1.0, "guest's_Hirshfeld_moment_μB": 0.79, "highest_filled_level": {"over_the_film's_valence_edge_eV": 1.2, "share_on_the_guest": 0.72}, "lowest_empty_level": {"over_the_film's_valence_edge_eV": 2.69, "share_on_the_guest": 0.69}, "atoms_within_3.6_Å_of_the_guest_xyz": "O 1.37 -0.74 -1.49; O -1.30 0.41 1.89; O -0.07 1.99 -1.22; O -0.45 -2.19 0.79; O -2.51 -0.57 -0.88; O 1.35 1.52 1.83; O 1.48 -0.90 2.15; Ta -1.91 -2.25 -0.37; Ta 0.23 0.43 3.18; Ta 0.29 -1.20 -2.99; Ta -1.62 2.84 -0.40; Ta 2.97 0.32 1.50; O -0.27 0.48 -3.35; O -0.94 -2.46 -2.20; O -0.48 3.28 1.01; O 3.53 -0.42 -0.08"}}}, "+2": {"mean_from_its_crystal_eV": {"r²SCAN": 1.05, "r²SCAN+rVV10": 0.94, "PBEsol": 1.14}, "mean_from_the_free_atom_eV": {"r²SCAN": -3.04, "r²SCAN+rVV10": -3.5, "PBEsol": -3.3, "HSE06": -2.53, "DD-PBE0": -2.52}, "r²SCAN_lowest_sites": {"cell 1": {"from_its_crystal_eV": 0.92, "charge_correction_in_that_eV": 0.22, "film's_bonds_changed": "none", "neighbours_Å": "O 1.92, O 2.03, O 2.06, O 2.10", "guest's_Bader_charge_e": 0.95, "cell's_moment_μB": 0, "highest_filled_level": {"over_the_film's_valence_edge_eV": 0.41, "share_on_the_guest": 0.62}, "lowest_empty_level": {"over_the_film's_valence_edge_eV": 2.59, "share_on_the_guest": 0.46}, "atoms_within_3.6_Å_of_the_guest_xyz": "O 0.76 1.41 1.06; O -0.46 -1.53 -1.26; O -0.47 1.63 -1.17; O 0.26 -0.89 1.89; O 2.10 -1.97 -0.18; O -1.90 0.57 2.12; O 2.15 1.58 -1.37; Ta -1.72 -1.34 2.08; Ta 1.10 2.87 -0.34; Ta 1.35 -2.09 -1.89; Ta 1.28 0.66 2.79; O -2.50 -0.01 -2.03; O -1.20 -3.07 1.30; O 2.04 -0.70 -2.82; Ta -2.14 1.93 -2.14"}, "cell 2": {"from_its_crystal_eV": 1.26, "charge_correction_in_that_eV": 0.17, "film's_bonds_changed": "none", "neighbours_Å": "O 1.98, O 2.00, O 2.05, O 2.08", "guest's_Bader_charge_e": 0.92, "cell's_moment_μB": 0, "highest_filled_level": {"over_the_film's_valence_edge_eV": 0.44, "share_on_the_guest": 0.62}, "lowest_empty_level": {"over_the_film's_valence_edge_eV": 2.8, "share_on_the_guest": 0.49}}, "cell 3": {"from_its_crystal_eV": 0.97, "charge_correction_in_that_eV": 0.2, "film's_bonds_changed": {"made": {"Ta–O": 1}}, "neighbours_Å": "O 1.97, O 1.97, O 2.02, O 2.04", "guest's_Bader_charge_e": 0.9, "cell's_moment_μB": 0, "highest_filled_level": {"over_the_film's_valence_edge_eV": 0.42, "share_on_the_guest": 0.51}, "lowest_empty_level": {"over_the_film's_valence_edge_eV": 3.03, "share_on_the_guest": 0.43}, "atoms_within_3.6_Å_of_the_guest_xyz": "O 0.73 -0.07 -1.83; O -1.64 0.23 -1.07; O 1.58 -0.41 1.19; O -1.06 -0.30 1.71; Ta -2.62 0.50 0.84; Ta 0.43 -1.69 2.19; O -0.45 -2.80 0.98; Ta -0.95 -0.25 -2.92; O -0.09 2.96 1.01; O 1.09 -2.88 -1.37; O -1.28 -2.28 -2.30"}}}}, "doubts": ["Some of these results are doubtful; see the notes after them."], "notes_on_the_results": {"doubts": ["At charge −1 in cell 1, in r²SCAN, r²SCAN+rVV10, PBEsol, HSE06 and DD-PBE0, an electron lies in the film, away from the guest."]}, "run_times": ["the guest's starting places, by geometry alone, 3 runs: 7 to 11 s each on 4 vCPUs (AMD EPYC 9755).", "relaxations with a learned potential, and not DFT, 24 runs (106 atoms): 7 to 16 s each on one shared H100.", "relaxations at each charge, in r²SCAN at the searches' cutoff, in our DFT code, 3 runs (106 atoms): 113 to 145 s each on one H100.", "relaxations at each charge, in r²SCAN at the searches' cutoff, in our DFT code, 12 runs (106 atoms): 531 to 1,274 s each on 4 vCPUs (AMD EPYC 9755).", "single points in r²SCAN, then r²SCAN+rVV10, then PBEsol, with the search for lower states, in our DFT code, 15 runs (105 to 106 atoms): 105 to 703 s each on 8 vCPUs (AMD EPYC, AMD EPYC 9755).", "single points in HSE06, then DD-PBE0, with the search for lower states, in our DFT code, 3 runs (105 atoms): 15 to 18 s each on one H200.", "relaxations of the film with the guest taken out, in r²SCAN at the searches' cutoff, in our DFT code, 3 runs (105 atoms): 221 to 379 s each on 4 vCPUs (AMD EPYC 9755).", "single points in HSE06, then DD-PBE0, with the search for lower states, in our DFT code, 12 runs (106 atoms): 32 to 57 s each on one H100.", "the free atom in r²SCAN, in our DFT code (1 atoms): 465 s on 8 vCPUs (AMD EPYC).", "the free atom in r²SCAN+rVV10, in our DFT code (1 atoms): 400 s on 8 vCPUs (AMD EPYC).", "the free atom in PBEsol, in our DFT code (1 atoms): 123 s on 8 vCPUs (AMD EPYC).", "the free atom in HSE06, in our DFT code (1 atoms): 120 s on 8 vCPUs (AMD EPYC).", "the free atom in DD-PBE0, in our DFT code (1 atoms): 95 s on 8 vCPUs (AMD EPYC 9755).", "the guest's own crystal, relaxed in r²SCAN, in our DFT code (1 atoms): 10 s on 8 vCPUs (AMD EPYC).", "the guest's own crystal, relaxed in r²SCAN+rVV10, in our DFT code (1 atoms): 13 s on 8 vCPUs (AMD EPYC).", "the guest's own crystal, relaxed in PBEsol, in our DFT code (1 atoms): 11 s on 8 vCPUs (AMD EPYC)."]}